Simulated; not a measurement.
{"formula": "Ca2SnO4", "space_group": "Imma", "property": "point defect", "of": {"defect": "N on O's site", "site": ["O", "8h", 0, 0.0373, 0.2486]}, "method": {"name": "HSE06 supercell at one k-point, with the atoms held where r²SCAN left them after a search in PBEsol, and corrected for its size, with a higher spin's energy counted from its closed shell's by a second code", "program": "VASP 6.6.1, with our DFT code for the band gap and the permittivities, our DFT code for the energy of a higher spin against its closed shell, and pydefect 0.10.1 for the correction", "known_error": "Only two deep acceptors' levels were checked, which were 0.06 and 0.13 eV deeper than measured. None of those checks against measurement had a state whose energy was counted from its closed shell's by a second code, as one is here."}, "notes": ["Charges from +1 to −1 were calculated, in a supercell of 70 atoms whose images lie 9.5 Å apart. There, at one mean-value k-point, away from Γ, VASP relaxed nine defect structures with PBEsol, and then, with r²SCAN, the best at each charge that the defect held. A relaxation stops, often at its first step in the second functional, once it is predicted to gain under 4 meV more in the first or 8 meV in the second, and that gain is counted. One that runs out of steps may have up to 50 meV left. The size correction (after Kumagai and Oba) uses a static permittivity of 8.2 to 10.6 by axis. Of two sites it is on the one that is lowest at a charge of −1, by 0.75 eV in PBEsol. Its other charges were started only there, and on another site its levels may differ.", "VASP then ran HSE06 on three of the defect's structures and on the perfect cell, with the atoms held. Those are the states that were stable in r²SCAN or might become so, and the hybrid hasn't tested any other charge. The valence-band top is the perfect cell's highest level, moved by r²SCAN's step from its k-point to the true top, and the gap of 3.7 eV is HSE06's by our DFT code. These values leave out spin–orbit coupling, which hardly changes the ground state's gap.", "The remaining notes are on the crystal's structure and ground state.", "The gap in r²SCAN is typically 20 to 30% too narrow, by our tests."], "caution": "Some of these results are doubtful; see the notes after them.", "structure": {"cell": {"a": 6.474, "b": 6.645, "c": 9.523}, "sites": [["Ca", "4a", 0, 0, 0], ["Ca", "4e", 0, 0.25, 0.6114], ["Sn", "4c", 0.25, 0.25, 0.25], ["O", "8h", 0, 0.0373, 0.2486], ["O", "8i", 0.24, 0.25, 0.0364]], "relaxed_in": "r²SCAN", "starting_structure": "a guess, made by putting other elements into another crystal's structure, and relaxing or resizing it with learned potentials"}, "values": {"host_band_gap_eV": 3.74, "stable_charges": null, "transition_levels": [{"charges": "+1/0", "above_valence_band_eV": null, "below_conduction_band_eV": null}, {"charges": "0/-1", "above_valence_band_eV": 2.33, "below_conduction_band_eV": 1.41}]}, "ground_state": {"method": "r²SCAN", "program": "our DFT code", "energy_above_hull_meV_per_atom": 77, "magnetic_order": "none"}, "notes_on_the_results": {"notes": ["The level (0/−1) lies 2.33 eV above the valence-band top and 1.41 eV below the conduction-band bottom.", "At a charge of −1, it has 2 Sn at 2.10 Å and 2 Ca at 2.30 to 2.39 Å, where O had 2 Sn at 2.15 Å and 2 Ca at 2.33 to 2.38 Å. At a charge of 0, with one unpaired electron and 81% of the atoms' spin on one N, it has 2 Sn at 2.19 Å and 2 Ca at 2.43 to 2.50 Å, where O had 2 Sn at 2.15 Å and 2 Ca at 2.33 to 2.38 Å. At a charge of +1, with two unpaired electrons and 73% of the atoms' spin on one N, it has 2 Sn at 2.33 to 2.35 Å and 2 Ca at 2.46 to 2.62 Å, where O had 2 Sn at 2.15 Å and 2 Ca at 2.33 to 2.38 Å.", "Where a closed shell's last filled and first empty orbitals lay close in energy and were at least partly localised, our DFT code relaxed it in r²SCAN both without spin and as a triplet. For the charge of +1, where they lay 0.07 eV apart, the triplet was then relaxed in VASP too, and there it lies 0.72 eV lower than the closed shell, and so takes its place. Our DFT code then ran HSE06 on both spins, each held at its own structure in r²SCAN. The higher spin's energy is VASP's for the closed shell plus our DFT code's difference, and its atoms' spins are our DFT code's, by Hirshfeld's partition. In HSE06 the triplet at +1 is 1.25 eV lower than the closed shell, and takes its place. No state with opposed spins and no net moment was sought.", "Each charge's spin was chosen at a k-point that splits degenerate levels, and in PBEsol unless another came close there or a triplet was run as above, so a higher one may be the true one. Only the nearest neighbours are listed, so longer bonds may be left out.", "HSE06 often makes so wide a gap too narrow, by a few tenths of an eV or, in the widest, by over 2 eV, so levels may lie further from one edge or both than is given, and one just inside the true gap may be missed.", "With two or more holes, this defect may have a lower structure than the search found, since the atoms around it can then bond or move in more ways than were tried. So the values that this is likeliest to change aren't given, and the others are for the structures that were found.", "The remaining notes are on the crystal's structure and ground state.", "The crystal lies 77 meV per atom above another structure of this formula, a measured one (COD 1529022) in space group Pbam."]}, "run_times": {"this_property": ["Our DFT code, r²SCAN single point (14 atoms, 48 k-points): 10 s on 4 vCPUs (AMD EPYC).", "Our DFT code, HSE06 single point with band energies (14 atoms, 48 k-points, bands at 2 k-points): 51 s on 16 vCPUs (AMD EPYC).", "Our DFT code, r²SCAN single point with band energies (14 atoms, 5×5×5 k-mesh, bands at 4 k-points): 15 s on 4 vCPUs (AMD EPYC).", "Our DFT code, r²SCAN DFPT Γ-point phonons, permittivity and Born charges with their ground state (14 atoms, 48 k-points, further k-points of its own for the field's response): 21 s on 16 vCPUs (AMD EPYC).", "pydefect, finite-size charge corrections, 14 runs: 2 to 3 s each on 4 vCPUs (AMD EPYC), summing to 34 s.", "Our DFT code, r²SCAN relaxation of a supercell's atoms, to compare its spins, 2 runs (70 atoms, 1 k-point): 2.6 min (2 steps) and 9.9 min (spin-polarised, 4 steps) on 4 vCPUs (Intel Xeon).", "Our DFT code, HSE06 single point of a supercell, to compare its spins, 2 runs (70 atoms, 1 k-point): 6.2 min and 7.8 min (spin-polarised) on 4 vCPUs (Intel Xeon).", "Its runs, timed or not, include those on the perfect crystal, and the semilocal search for the defect's structures."]}}